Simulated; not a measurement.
{"formula": "KCoFe(PO4)2", "space_group": "P2_1/c", "property": "band gap", "method": {"name": "HSE06, without phonons or spin–orbit coupling", "program": "dft", "known_error": "In our tests on 44 magnetic insulators of 3d metals, HSE06 missed the measured gap, mostly an edge of absorption, by 0.7 eV on average, and was usually too wide."}, "notes": ["The least direct gap is taken within one spin.", "HSE06's band edges were sought on its k-mesh, at points where the ground state's bands lie at or near their edges, and where its own levels pointed to a narrower gap. So a place that symmetry doesn't fix is usually taken from those bands, and is only rough.", "Excitations within a partly filled d shell can absorb light far below this gap.", "Coordinates of k are in the reciprocal axes of the conventional cell.", "The remaining notes are on the crystal's structure and ground state.", "r²SCAN+U can choose the wrong magnetic order, or give one to a crystal that really has none."], "caution": "The crystal's structure or ground state is in some doubt; see the notes after the results.", "structure": {"cell": {"a": 5.172, "b": 14.474, "c": 9.308, "beta": 104.92}, "sites": [["K", "4e", 0.1721, 0.1754, 0.3182], ["Co", "4e", 0.2481, 0.0485, 0.9675], ["Fe", "4e", 0.2266, 0.6284, 0.8826], ["P", "4e", 0.2545, 0.6729, 0.5388], ["P", "4e", 0.3082, 0.0071, 0.6773], ["O", "4e", 0.06, 0.0482, 0.7224], ["O", "4e", 0.0894, 0.5862, 0.471], ["O", "4e", 0.1149, 0.7442, 0.9454], ["O", "4e", 0.2241, 0.5803, 0.0853], ["O", "4e", 0.2306, 0.6896, 0.6975], ["O", "4e", 0.4152, 0.0799, 0.5866], ["O", "4e", 0.4529, 0.167, 0.9653], ["O", "4e", 0.4933, 0.0142, 0.1742]], "relaxed_in": "r²SCAN+U (U = 2.3 eV on Co and 2.5 eV on Fe)", "starting_structure": "a calculated one from the Materials Project"}, "values": {"band_gap_eV": 3.0, "gap_type": "between opposite spins", "valence_top_at": "zone-boundary point k = (0.5, 0, −0.5)", "conduction_bottom_at": "near k = (0.24, 0, 0.16)", "least_direct_gap_eV": 3.53, "least_direct_gap_at": "zone-boundary point k = (0.5, 0, 0)", "sizes_of_the_largest_moments_within_atomic_spheres_μB": {"Fe": 3.98, "Co": 2.61, "O": 0.1}}, "ground_state": {"method": "r²SCAN+U", "program": "dft", "energy_above_hull_meV_per_atom": 0, "band_gap_eV": 2.16, "magnetic_order": "ferrimagnetic", "kind_of_order_is_decided_in_this_method": false}, "notes_on_the_results": {"notes": ["The valence top is in the majority spin, and the conduction bottom in the other.", "The remaining notes are on the crystal's structure and ground state.", "The magnetic order is undecided, since the lowest states are too close to rank with confidence.", "The gap depends on the order: in r²SCAN+U and on the same k-points, another state, with opposed spins and no net moment, has a gap that is 0.16 eV wider."]}, "run_times": {"this_property": ["HSE06 single point with band energies (52 atoms, 12 k-points, bands at 7 k-points, spin-polarised): 2.0 min on 32 vCPUs (AMD EPYC)."]}}